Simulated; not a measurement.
{"material": "amorphous SiO₂/largely crystalline HfO₂ with an oxide layer of 50% Ac and 50% Tl, at 3.6×10¹⁴ cations/cm²", "family": "thinner and thicker dipole layers between amorphous silica and largely crystalline hafnia", "design": {"dopant": "Ac", "codopant": "Tl", "share": 50, "cations": 4}, "added_cations_1e14_per_cm2": {"Ac": 1.81, "Tl": 1.81}, "method": "Learned potentials made this structure. NEP89 quenched the two films, and PET-MAD relaxed them, and then, with every mass set to 25 u, melted the middle of the stack at 5000 K, held it at 3200 K for 4.5 ps, cooled it to 1400 K in 9 ps and then to 100 K, and relaxed it. r²SCAN at 500 eV (PAW, Γ point, dipole correction) then relaxed it for up to 12 steps, towards 0.12 eV/Å. Atoms tagged 0 stayed where the potentials put them, and those tagged 2 moved as one body. The undoped stacks' and crystalline oxides' values were calculated beforehand in the DFT code, with the same PAW files. A threshold shift is the vacuum step of a blank, which is the same stack with a layer of HfO₂, less this stack's. The blank's layer has as many cations as this one. What HSE06 adds to the blank is taken from a blank with eight. No cell was tested for whether bonds still join the silica to the hafnia.", "check_against_measurements": "At this dose the method failed its check. With La, Al and Y, mean shifts from the blank were 0.165 V off, where predicting no shift gives 0.166, though the three came out in the measured order. From the stack with no layer, which wasn't the check's zero, they were 0.05 V off. The measured values were interpolated or scaled from other doses, and the other elements and quantities are unchecked at this one. No measured shift was compared for Ac. No measured shift was compared for Tl.", "limits": "There is no silicon channel, gate metal or fixed charge, and the layer was put at the interface by hand. The potentials have no explicit long-range electrostatics. PET-MAD's energies favour large dipoles more than r²SCAN's do, so it probably exaggerates differences between layers. The slab's free faces can set its gap. The melt's height is fixed by an assumed volume for each oxide, which the added thickness mostly repeats.", "note": "This is one small glass. Its step scatters from glass to glass by 0.6 to 1.2 V, depending on the layer, so only the mean of many is a prediction. A state's shares are as the DFT code divides it among the atoms, and another division would give other shares.", "zero_of_the_shifts": "The blank only adds HfO₂ to HfO₂, which should shift nothing, yet its vacuum step lies 0.21 ± 0.05 V from that of the stack with no layer, for an unknown cause. So the zero of these shifts is unsure by about that much, and those from the blank were mostly more negative than the measured ones.", "threshold_shift_of_all_cells_V": {"mean": -0.551, "standard_error": 0.073, "cells": 127, "mean_from_the_stack_with_no_layer": -0.332}, "r2SCAN": {"vacuum_step_hafnia_less_silica_eV": 0.525, "slab_gap_eV": 3.591, "highest_filled_state_shares": {"O": 0.94, "Si": 0.0, "Hf": 0.04, "Ac": 0.02, "Tl": 0.0}, "lowest_empty_state_shares": {"O": 0.58, "Si": 0.17, "Hf": 0.0, "Ac": 0.0, "Tl": 0.24}, "threshold_shift_V": -1.797, "largest_force_left_eV_per_angstrom": 0.049, "dopants": {"Ac": {"effective_coordination_number": 6.11, "oxygen_bond_angstrom": 2.527, "share_of_its_oxygens_on_Si": 0.09, "share_of_its_oxygens_on_Hf": 0.91}, "Tl": {"effective_coordination_number": 5.44, "oxygen_bond_angstrom": 2.818, "share_of_its_oxygens_on_Si": 0.9, "share_of_its_oxygens_on_Hf": 0.2}}, "Si_O_Si_bridges": 44, "oxygens_on_one_Si": 8, "O_O_bonds": 0}, "structure_from_the_learned_potentials": {"cell_angstrom": [10.5, 10.5, 28.0], "elements": "O Si O O O Si Si Si Si O O Si O O O O Si O O O O O O Si O Si O O O O O Si O O O O Si O O Si O O Si O Si Si O O O Si Si Si Si O Si Si O Si O O O Si Si O O O O O O O O O O Hf O O O Hf Hf Hf O O O Hf O O O O Hf Hf Hf Hf O Hf Hf O O O O O Hf Hf O O O Hf Hf Hf O O O O O O O Hf O O O O O O O Hf O O Hf Hf Hf O O Hf O O O O Hf O O O O O O Hf O Ac O Tl Ac O Tl O", "tags": "10011101111111000001100011010111011110101011100001010001110100000111000122221112212121111111212211222121222122221112111221121212211122112211221211111111", "positions_angstrom": [[3.129, 8.273, 11.397], [4.524, 10.298, 5.83], [1.972, 4.996, 6.376], [2.978, 10.338, 9.68], [1.556, 4.568, 10.393], [3.545, 3.101, 12.474], [3.104, 3.962, 6.946], [9.804, 0.407, 13.91], [6.161, 9.643, 11.198], [0.942, 8.634, 10.075], [7.473, 8.7, 10.898], [2.221, 0.405, 13.247], [1.643, 10.469, 11.796], [7.461, 4.162, 10.827], [4.598, 0.019, 7.468], [3.506, 0.895, 5.167], [0.924, 6.164, 6.841], [7.426, 4.479, 6.223], [9.435, 8.549, 8.54], [10.018, 4.614, 11.927], [3.322, 1.604, 13.082], [1.912, 10.171, 6.771], [0.801, 6.593, 8.41], [9.848, 1.529, 6.174], [0.862, 0.979, 13.988], [7.856, 7.144, 10.833], [3.828, 8.836, 5.606], [3.206, 1.304, 17.031], [4.62, 3.964, 6.279], [2.055, 3.747, 12.801], [3.826, 5.828, 10.738], [10.432, 7.602, 9.383], [3.237, 8.404, 8.124], [4.77, 3.821, 13.215], [4.374, 6.687, 13.152], [1.743, 6.272, 12.374], [2.182, 9.381, 10.738], [7.57, 10.186, 7.423], [7.334, 6.486, 12.191], [2.565, 8.672, 6.65], [6.903, 0.621, 11.284], [9.697, 3.078, 6.581], [8.602, 3.804, 11.963], [5.334, 9.44, 12.526], [3.28, 6.78, 11.98], [2.15, 1.126, 6.05], [9.974, 0.565, 7.487], [9.91, 5.659, 6.457], [6.497, 2.114, 6.81], [3.154, 4.538, 10.021], [7.138, 0.727, 6.24], [8.511, 0.773, 11.256], [8.919, 4.444, 6.929], [8.658, 4.427, 8.547], [4.135, 9.626, 8.753], [7.296, 4.808, 9.354], [5.358, 9.42, 9.764], [1.112, 4.808, 11.979], [6.092, 4.233, 8.425], [9.006, 2.298, 11.518], [2.488, 2.455, 6.946], [8.942, 10.105, 8.305], [6.124, 3.7, 6.882], [1.508, 7.546, 6.167], [8.492, 1.073, 5.395], [7.112, 6.399, 9.564], [8.979, 0.36, 9.747], [9.469, 6.942, 10.512], [3.309, 4.565, 8.411], [6.03, 0.002, 5.294], [0.724, 1.404, 5.317], [3.704, 3.201, 10.819], [3.606, 2.688, 21.015], [5.356, 3.805, 21.297], [0.109, 5.215, 20.815], [5.35, 5.176, 22.766], [1.71, 6.331, 18.202], [7.071, 10.398, 18.736], [8.961, 2.512, 17.782], [7.109, 1.222, 22.406], [7.107, 10.465, 20.824], [7.536, 1.25, 17.01], [1.855, 10.426, 22.778], [3.804, 10.228, 18.193], [7.104, 7.939, 21.007], [6.139, 6.512, 17.652], [1.847, 9.661, 18.937], [5.413, 1.071, 18.437], [4.825, 9.45, 14.588], [7.383, 7.323, 16.356], [7.111, 5.165, 18.668], [10.489, 5.407, 18.668], [3.594, 5.216, 20.815], [6.038, 5.459, 13.293], [8.86, 3.804, 21.299], [8.853, 5.179, 22.767], [4.24, 9.254, 16.525], [7.584, 3.935, 16.944], [8.862, 10.426, 22.776], [5.357, 10.427, 22.779], [5.354, 9.057, 21.306], [3.241, 5.055, 18.566], [3.603, 10.464, 20.823], [3.39, 4.216, 16.803], [0.109, 2.689, 21.017], [3.6, 6.467, 22.4], [1.857, 3.806, 21.303], [10.466, 10.425, 18.814], [0.108, 10.466, 20.818], [0.102, 7.94, 21.01], [5.36, 2.369, 22.826], [1.849, 7.619, 22.83], [8.85, 3.959, 19.25], [1.779, 3.919, 19.175], [10.244, 4.102, 17.12], [3.608, 1.22, 22.406], [8.779, 6.375, 18.257], [0.057, 1.32, 17.309], [9.089, 6.538, 15.581], [1.859, 2.369, 22.833], [5.354, 7.616, 22.828], [5.283, 4.19, 19.025], [6.651, 8.57, 14.898], [7.101, 6.469, 22.395], [8.797, 1.216, 19.241], [7.099, 5.215, 20.811], [8.8, 4.644, 15.245], [8.854, 9.057, 21.303], [0.108, 1.218, 22.407], [7.611, 9.214, 17.121], [5.791, 0.63, 14.957], [7.646, 10.42, 15.475], [7.11, 2.69, 21.012], [8.85, 7.619, 22.827], [8.771, 1.474, 14.555], [5.431, 9.21, 19.198], [1.852, 9.057, 21.303], [3.602, 7.94, 21.016], [6.657, 5.723, 15.068], [0.006, 4.142, 14.573], [1.853, 5.177, 22.777], [8.858, 2.37, 22.833], [8.996, 9.191, 19.206], [0.102, 6.471, 22.4], [2.855, 9.717, 14.065], [5.25, 2.563, 16.643], [7.854, 4.085, 13.377], [0.896, 1.924, 9.621], [1.511, 2.835, 15.94], [9.359, 10.479, 12.383], [0.943, 7.589, 15.429], [9.512, 9.62, 14.848]]}, "structure_after_r2SCAN": {"cell_angstrom": [10.5, 10.5, 28.0], "elements": "O Si O O O Si Si Si Si O O Si O O O O Si O O O O O O Si O Si O O O O O Si O O O O Si O O Si O O Si O Si Si O O O Si Si Si Si O Si Si O Si O O O Si Si O O O O O O O O O O Hf O O O Hf Hf Hf O O O Hf O O O O Hf Hf Hf Hf O Hf Hf O O O O O Hf Hf O O O Hf Hf Hf O O O O O O O Hf O O O O O O O Hf O O Hf Hf Hf O O Hf O O O O Hf O O O O O O Hf O Ac O Tl Ac O Tl O", "tags": "10011101111111000001100011010111011110101011100001010001110100000111000122221112212121111111212211222121222122221112111221121212211122112211221211111111", "positions_angstrom": [[3.086, 8.174, 11.319], [4.524, 10.298, 5.83], [1.972, 4.996, 6.376], [2.994, 10.324, 9.686], [1.509, 4.569, 10.34], [3.445, 3.006, 12.429], [3.104, 3.962, 6.946], [9.711, 0.157, 13.867], [6.146, 9.554, 11.175], [0.928, 8.651, 10.023], [7.478, 8.639, 10.885], [2.157, 0.278, 13.234], [1.624, 10.433, 11.743], [7.437, 4.054, 10.786], [4.598, 0.019, 7.468], [3.506, 0.895, 5.167], [0.924, 6.164, 6.841], [7.426, 4.479, 6.223], [9.435, 8.549, 8.54], [9.945, 4.568, 11.846], [3.204, 1.539, 13.114], [1.912, 10.171, 6.771], [0.801, 6.593, 8.41], [9.848, 1.529, 6.174], [0.764, 0.743, 13.984], [7.862, 7.086, 10.862], [3.828, 8.836, 5.606], [3.016, 0.875, 16.923], [4.62, 3.964, 6.279], [1.967, 3.67, 12.709], [3.816, 5.715, 10.81], [10.419, 7.593, 9.384], [3.237, 8.404, 8.124], [4.681, 3.761, 13.101], [4.296, 6.694, 13.21], [1.686, 6.211, 12.361], [2.182, 9.338, 10.711], [7.57, 10.186, 7.423], [7.319, 6.39, 12.191], [2.565, 8.672, 6.65], [6.868, 0.539, 11.304], [9.697, 3.078, 6.581], [8.561, 3.707, 11.944], [5.287, 9.255, 12.444], [3.229, 6.718, 11.996], [2.15, 1.126, 6.05], [9.974, 0.565, 7.487], [9.91, 5.659, 6.457], [6.497, 2.114, 6.81], [3.114, 4.48, 10.02], [7.138, 0.727, 6.24], [8.473, 0.688, 11.26], [8.919, 4.444, 6.929], [8.658, 4.427, 8.547], [4.135, 9.626, 8.753], [7.296, 4.777, 9.359], [5.381, 9.379, 9.712], [1.039, 4.76, 11.929], [6.092, 4.233, 8.425], [8.994, 2.201, 11.538], [2.488, 2.455, 6.946], [8.942, 10.105, 8.305], [6.124, 3.7, 6.882], [1.508, 7.546, 6.167], [8.492, 1.073, 5.395], [7.123, 6.36, 9.578], [8.93, 0.357, 9.728], [9.477, 6.922, 10.516], [3.309, 4.565, 8.411], [6.03, 0.002, 5.294], [0.724, 1.404, 5.317], [3.596, 3.083, 10.76], [3.424, 2.252, 20.861], [5.174, 3.369, 21.142], [-0.072, 4.779, 20.66], [5.168, 4.74, 22.611], [1.513, 5.947, 18.088], [6.869, 9.999, 18.602], [8.76, 2.092, 17.646], [6.927, 0.786, 22.251], [6.925, 10.029, 20.67], [7.336, 0.851, 16.882], [1.673, 9.99, 22.623], [3.609, 9.812, 18.068], [6.922, 7.503, 20.852], [5.987, 6.156, 17.589], [1.658, 9.233, 18.8], [5.216, 0.652, 18.342], [4.687, 8.966, 14.511], [7.298, 6.95, 16.351], [6.913, 4.739, 18.534], [10.316, 5.009, 18.539], [3.413, 4.78, 20.66], [5.979, 5.354, 13.272], [8.678, 3.368, 21.145], [8.671, 4.742, 22.612], [4.047, 8.79, 16.401], [7.378, 3.531, 16.831], [8.68, 9.99, 22.622], [5.175, 9.99, 22.625], [5.172, 8.62, 21.152], [3.076, 4.698, 18.448], [3.422, 10.028, 20.668], [3.275, 3.889, 16.692], [-0.073, 2.253, 20.862], [3.418, 6.031, 22.246], [1.675, 3.37, 21.148], [10.277, 10.007, 18.666], [-0.074, 10.03, 20.664], [-0.079, 7.504, 20.855], [5.178, 1.933, 22.671], [1.667, 7.183, 22.675], [8.684, 3.559, 19.102], [1.596, 3.524, 18.984], [10.014, 3.731, 16.958], [3.426, 0.783, 22.251], [8.597, 5.97, 18.063], [-0.138, 0.928, 17.182], [9.005, 6.232, 15.453], [1.677, 1.932, 22.679], [5.173, 7.18, 22.673], [5.11, 3.77, 18.887], [6.562, 8.168, 14.796], [6.92, 6.033, 22.241], [8.609, 0.804, 19.109], [6.917, 4.779, 20.656], [8.742, 4.323, 15.209], [8.673, 8.621, 21.148], [-0.073, 0.782, 22.252], [7.488, 8.857, 16.991], [5.619, 0.173, 14.879], [7.481, 10.038, 15.338], [6.929, 2.254, 20.858], [8.668, 7.183, 22.672], [8.604, 1.159, 14.477], [5.263, 8.773, 19.038], [1.671, 8.621, 21.149], [3.42, 7.504, 20.861], [6.521, 5.424, 15.056], [-0.146, 3.775, 14.408], [1.671, 4.741, 22.622], [8.676, 1.933, 22.678], [8.826, 8.762, 19.061], [-0.079, 6.035, 22.245], [2.791, 9.522, 13.928], [5.104, 2.172, 16.542], [7.74, 3.936, 13.312], [0.86, 1.875, 9.76], [1.387, 2.504, 15.948], [9.357, 10.321, 12.293], [0.722, 7.42, 15.309], [9.429, 9.312, 14.718]]}, "run_times": ["melt and quench of 2 cells with the learned potential PET-MAD, 64 runs (152 atoms): 2,760 to 8,044 s each on 4 vCPUs (AMD EPYC).", "r²SCAN relaxation, 127 runs (152 atoms): 263 to 1,882 s each on 16 vCPUs (AMD EPYC, Intel Xeon).", "HSE06 single point, 4 runs (152 atoms): 665 to 1,235 s each on 16 vCPUs (AMD EPYC, Intel Xeon)."]}